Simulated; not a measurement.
{"material": "amorphous LaScO₃ on GaN", "family": "amorphous insulators on GaN and silicon carbide", "design": {"channel": "GaN", "host": "La", "guest": "Sc", "share": 0.5, "nitrogen": 0}, "what": "one periodic stack of amorphous LaScO₃ and GaN(0001), with two interfaces", "formula": "Ga120La21Sc21H18N120O72", "method": "Quenched from the melt with the learned potential PET-MAD, and partly relaxed in r²SCAN with the channel's inner planes held. The barriers use this stack's line-up, HSE06 edges for the channel, and dielectric-dependent PBE0 edges for the vibrating glass. The channel is two mirrored halves, whose backs are capped with hydrogen and face each other across a gap.", "check_against_measurements": {"summary": "Barriers for holes were compared with 18 photoemission values from three groups, mostly of simple oxides on GaN. A change of insulator within one group's values was 0.63 eV off, against 1.03 eV for predicting no change, but among the metal oxides alone it was hardly better than predicting no change. Barriers for electrons failed the same check (1.6 eV off, no better than no change), and oxynitrides, the interface's own dipole and the other properties are unchecked.", "properties": {"barrier for holes": {"bar": "missed, with an error in a change of 0.63 eV, where 0.5 was allowed and predicting no change gives 1.03", "least_change_taken_as_resolved": "0.65 eV"}}, "failed": {"barrier for electrons": "an error in a change of 1.63 eV, against a bar of 0.50 and 1.60 for predicting no change"}}, "known_limit": "Against 12 measured cases on GaN and SiC, ten of this method's conduction edges were within about 0.8 eV, as often high as low. MgO's was about 3 eV too low, and that of an oxide of Al and Ti 1.5 eV too high. So a change in the barrier for electrons between insulators was no better than predicting none.", "caveats": ["By our own rule, a cell is partly crystallised if its cations' strongest Bragg peak is over half a perfect crystal's. Glassy ones have 0.15 to 0.4 of it, and some lie between.", "The hybrid's gaps of these glasses can miss those of real films by about 2 eV either way. Silica's is 9.9 eV against a measured 8.9 (Afanas'ev and Stesmans, 2000), and MgO's barriers on GaN are 2.3 eV for holes and 0.1 for electrons, against a measured 1.2 and 2.8 (Supardan and colleagues, 2019)."], "against_photoemission": "This very pair wasn't compared. In the check's La₂O₃ on GaN, the barrier for holes is 0.97 eV below one group's measured value. This design may miss by another amount.", "quench_ps": 13.8, "partly_crystallised": false, "strongest_bragg_peak_of_the_cations": 0.347, "barriers_ev": {"electrons": 1.677, "holes": 0.625}, "r2scan_gap_at_one_k_point_ev": 2.219, "largest_force_left_ev_angstrom": 0.399, "structure_from_learned_potential": {"lattice_angstrom": [[9.567, 5.524, 0.0], [-9.567, 5.524, 0.0], [0.0, 0.0, 46.877]], "sites_fractional": [["Ga", 0.9913, 0.4862, 0.6005], ["Ga", 0.1783, 0.8309, 0.5988], ["Ga", 0.0032, 0.9959, 0.5975], ["Ga", 0.1706, 0.3332, 0.5978], ["Ga", 0.3348, 0.6622, 0.5988], ["Ga", 0.3299, 0.162, 0.598], ["Ga", 0.5085, 0.4948, 0.5979], ["Ga", 0.663, 0.8274, 0.5991], ["Ga", 0.5042, 0.0066, 0.6011], ["Ga", 0.6693, 0.331, 0.5908], ["Ga", 0.8364, 0.6669, 0.5996], ["Ga", 0.8408, 0.1585, 0.5984], ["N", 0.163, 0.6549, 0.5862], ["N", 0.3388, 0.0005, 0.5846], ["N", 0.1666, 0.1648, 0.584], ["N", 0.342, 0.4991, 0.5849], ["N", 0.4993, 0.836, 0.5863], ["N", 0.5003, 0.3266, 0.5839], ["N", 0.6709, 0.6656, 0.5848], ["N", 0.832, 0.9898, 0.5843], ["N", 0.6742, 0.1653, 0.5854], ["N", 0.8344, 0.5001, 0.5847], ["N", 0.0071, 0.8287, 0.5856], ["N", 0.0003, 0.328, 0.5845], ["Ga", 0.166, 0.6648, 0.5439], ["Ga", 0.3341, 0.9999, 0.5432], ["Ga", 0.1662, 0.1665, 0.5428], ["Ga", 0.3344, 0.5002, 0.5432], ["Ga", 0.4999, 0.834, 0.5439], ["Ga", 0.4982, 0.3326, 0.5419], ["Ga", 0.6677, 0.6672, 0.5432], ["Ga", 0.8331, 0.9982, 0.5429], ["Ga", 0.6673, 0.1639, 0.5426], ["Ga", 0.8359, 0.5023, 0.5424], ["Ga", 0.0013, 0.8328, 0.5436], ["Ga", 0.0001, 0.3329, 0.5432], ["N", 0.0, 0.5, 0.5295], ["N", 0.1667, 0.8333, 0.5295], ["N", 0.0, 0.0, 0.5295], ["N", 0.1667, 0.3333, 0.5295], ["N", 0.3333, 0.6667, 0.5295], ["N", 0.3333, 0.1667, 0.5295], ["N", 0.5, 0.5, 0.5295], ["N", 0.6667, 0.8333, 0.5295], ["N", 0.5, 0.0, 0.5295], ["N", 0.6667, 0.3333, 0.5295], ["N", 0.8333, 0.6667, 0.5295], ["N", 0.8333, 0.1667, 0.5295], ["Ga", 0.0, 0.5, 0.4877], ["Ga", 0.1667, 0.8333, 0.4877], ["Ga", 0.0, 0.0, 0.4877], ["Ga", 0.1667, 0.3333, 0.4877], ["Ga", 0.3333, 0.6667, 0.4877], ["Ga", 0.3333, 0.1667, 0.4877], ["Ga", 0.5, 0.5, 0.4877], ["Ga", 0.6667, 0.8333, 0.4877], ["Ga", 0.5, 0.0, 0.4877], ["Ga", 0.6667, 0.3333, 0.4877], ["Ga", 0.8333, 0.6667, 0.4877], ["Ga", 0.8333, 0.1667, 0.4877], ["N", 0.1667, 0.6667, 0.4741], ["N", 0.3333, 1.0, 0.4741], ["N", 0.1667, 0.1667, 0.4741], ["N", 0.3333, 0.5, 0.4741], ["N", 0.5, 0.8333, 0.4741], ["N", 0.5, 0.3333, 0.4741], ["N", 0.6667, 0.6667, 0.4741], ["N", 0.8333, 1.0, 0.4741], ["N", 0.6667, 0.1667, 0.4741], ["N", 0.8333, 0.5, 0.4741], ["N", 0.0, 0.8333, 0.4741], ["N", 1.0, 0.3333, 0.4741], ["Ga", 0.1667, 0.6667, 0.4323], ["Ga", 0.3333, 1.0, 0.4323], ["Ga", 0.1667, 0.1667, 0.4323], ["Ga", 0.3333, 0.5, 0.4323], ["Ga", 0.5, 0.8333, 0.4323], ["Ga", 0.5, 0.3333, 0.4323], ["Ga", 0.6667, 0.6667, 0.4323], ["Ga", 0.8333, 1.0, 0.4323], ["Ga", 0.6667, 0.1667, 0.4323], ["Ga", 0.8333, 0.5, 0.4323], ["Ga", 0.0, 0.8333, 0.4323], ["Ga", 1.0, 0.3333, 0.4323], ["N", 0.0, 0.5, 0.4187], ["N", 0.1667, 0.8333, 0.4187], ["N", 0.0, 0.0, 0.4187], ["N", 0.1667, 0.3333, 0.4187], ["N", 0.3333, 0.6667, 0.4187], ["N", 0.3333, 0.1667, 0.4187], ["N", 0.5, 0.5, 0.4187], ["N", 0.6667, 0.8333, 0.4187], ["N", 0.5, 0.0, 0.4187], ["N", 0.6667, 0.3333, 0.4187], ["N", 0.8333, 0.6667, 0.4187], ["N", 0.8333, 0.1667, 0.4187], ["Ga", 0.0, 0.5, 0.3769], ["Ga", 0.1667, 0.8333, 0.3769], ["Ga", 0.0, 0.0, 0.3769], ["Ga", 0.1667, 0.3333, 0.3769], ["Ga", 0.3333, 0.6667, 0.3769], ["Ga", 0.3333, 0.1667, 0.3769], ["Ga", 0.5, 0.5, 0.3769], ["Ga", 0.6667, 0.8333, 0.3769], ["Ga", 0.5, 0.0, 0.3769], ["Ga", 0.6667, 0.3333, 0.3769], ["Ga", 0.8333, 0.6667, 0.3769], ["Ga", 0.8333, 0.1667, 0.3769], ["N", 0.1667, 0.6667, 0.3633], ["N", 0.3333, 1.0, 0.3633], ["N", 0.1667, 0.1667, 0.3633], ["N", 0.3333, 0.5, 0.3633], ["N", 0.5, 0.8333, 0.3633], ["N", 0.5, 0.3333, 0.3633], ["N", 0.6667, 0.6667, 0.3633], ["N", 0.8333, 1.0, 0.3633], ["N", 0.6667, 0.1667, 0.3633], ["N", 0.8333, 0.5, 0.3633], ["N", 0.0, 0.8333, 0.3633], ["N", 1.0, 0.3333, 0.3633], ["H", 0.3333, 1.0, 0.3415], ["H", 0.1667, 0.1667, 0.3415], ["H", 0.3333, 0.5, 0.3415], ["H", 0.5, 0.8333, 0.3415], ["H", 0.6667, 0.6667, 0.3415], ["H", 0.6667, 0.1667, 0.3415], ["H", 0.8333, 0.5, 0.3415], ["H", 0.0, 0.8333, 0.3415], ["H", 1.0, 0.3333, 0.3415], ["Ga", 0.0078, 0.5022, 0.9993], ["Ga", 0.1617, 0.8285, 0.0014], ["Ga", 0.0074, 0.0031, 0.0001], ["Ga", 0.1694, 0.3321, 0.997], ["Ga", 0.3417, 0.6747, 0.9976], ["Ga", 0.3361, 0.1682, 0.9996], ["Ga", 0.5016, 0.5022, 0.007], ["Ga", 0.6689, 0.8412, 0.9988], ["Ga", 0.5007, 0.0032, 0.0008], ["Ga", 0.6788, 0.3423, 0.9989], ["Ga", 0.8334, 0.675, 0.9995], ["Ga", 0.8341, 0.1655, 0.0089], ["N", 0.173, 0.6661, 0.0137], ["N", 0.3317, 0.0003, 0.014], ["N", 0.1724, 0.1722, 0.0138], ["N", 0.3326, 0.5013, 0.0125], ["N", 0.5028, 0.8377, 0.0139], ["N", 0.5067, 0.3358, 0.013], ["N", 0.6656, 0.6723, 0.0139], ["N", 0.8385, 0.0005, 0.0146], ["N", 0.6687, 0.1708, 0.0143], ["N", 0.8431, 0.51, 0.0131], ["N", 0.9992, 0.8355, 0.0147], ["N", 0.0038, 0.3334, 0.0133], ["Ga", 0.168, 0.6669, 0.0552], ["Ga", 0.3325, 0.9996, 0.0554], ["Ga", 0.1674, 0.1675, 0.0551], ["Ga", 0.3312, 0.5004, 0.0554], ["Ga", 0.5, 0.8333, 0.0552], ["Ga", 0.5005, 0.3318, 0.0558], ["Ga", 0.6685, 0.6692, 0.0561], ["Ga", 0.8342, 0.9978, 0.0565], ["Ga", 0.6647, 0.1669, 0.0565], ["Ga", 0.8353, 0.502, 0.0549], ["Ga", 0.0001, 0.8336, 0.0557], ["Ga", 0.0029, 0.3358, 0.056], ["N", 0.0, 0.5, 0.0691], ["N", 0.1667, 0.8333, 0.0691], ["N", 0.0, 0.0, 0.0691], ["N", 0.1667, 0.3333, 0.0691], ["N", 0.3333, 0.6667, 0.0691], ["N", 0.3333, 0.1667, 0.0691], ["N", 0.5, 0.5, 0.0691], ["N", 0.6667, 0.8333, 0.0691], ["N", 0.5, 0.0, 0.0691], ["N", 0.6667, 0.3333, 0.0691], ["N", 0.8333, 0.6667, 0.0691], ["N", 0.8333, 0.1667, 0.0691], ["Ga", 0.0, 0.5, 0.1108], ["Ga", 0.1667, 0.8333, 0.1108], ["Ga", 0.0, 0.0, 0.1108], ["Ga", 0.1667, 0.3333, 0.1108], ["Ga", 0.3333, 0.6667, 0.1108], ["Ga", 0.3333, 0.1667, 0.1108], ["Ga", 0.5, 0.5, 0.1108], ["Ga", 0.6667, 0.8333, 0.1108], ["Ga", 0.5, 0.0, 0.1108], ["Ga", 0.6667, 0.3333, 0.1108], ["Ga", 0.8333, 0.6667, 0.1108], ["Ga", 0.8333, 0.1667, 0.1108], ["N", 0.1667, 0.6667, 0.1245], ["N", 0.3333, 1.0, 0.1245], ["N", 0.1667, 0.1667, 0.1245], ["N", 0.3333, 0.5, 0.1245], ["N", 0.5, 0.8333, 0.1245], ["N", 0.5, 0.3333, 0.1245], ["N", 0.6667, 0.6667, 0.1245], ["N", 0.8333, 1.0, 0.1245], ["N", 0.6667, 0.1667, 0.1245], ["N", 0.8333, 0.5, 0.1245], ["N", 0.0, 0.8333, 0.1245], ["N", 1.0, 0.3333, 0.1245], ["Ga", 0.1667, 0.6667, 0.1662], ["Ga", 0.3333, 1.0, 0.1662], ["Ga", 0.1667, 0.1667, 0.1662], ["Ga", 0.3333, 0.5, 0.1662], ["Ga", 0.5, 0.8333, 0.1662], ["Ga", 0.5, 0.3333, 0.1662], ["Ga", 0.6667, 0.6667, 0.1662], ["Ga", 0.8333, 1.0, 0.1662], ["Ga", 0.6667, 0.1667, 0.1662], ["Ga", 0.8333, 0.5, 0.1662], ["Ga", 0.0, 0.8333, 0.1662], ["Ga", 1.0, 0.3333, 0.1662], ["N", 0.0, 0.5, 0.1799], ["N", 0.1667, 0.8333, 0.1799], ["N", 0.0, 0.0, 0.1799], ["N", 0.1667, 0.3333, 0.1799], ["N", 0.3333, 0.6667, 0.1799], ["N", 0.3333, 0.1667, 0.1799], ["N", 0.5, 0.5, 0.1799], ["N", 0.6667, 0.8333, 0.1799], ["N", 0.5, 0.0, 0.1799], ["N", 0.6667, 0.3333, 0.1799], ["N", 0.8333, 0.6667, 0.1799], ["N", 0.8333, 0.1667, 0.1799], ["Ga", 0.0, 0.5, 0.2216], ["Ga", 0.1667, 0.8333, 0.2216], ["Ga", 0.0, 0.0, 0.2216], ["Ga", 0.1667, 0.3333, 0.2216], ["Ga", 0.3333, 0.6667, 0.2216], ["Ga", 0.3333, 0.1667, 0.2216], ["Ga", 0.5, 0.5, 0.2216], ["Ga", 0.6667, 0.8333, 0.2216], ["Ga", 0.5, 0.0, 0.2216], ["Ga", 0.6667, 0.3333, 0.2216], ["Ga", 0.8333, 0.6667, 0.2216], ["Ga", 0.8333, 0.1667, 0.2216], ["N", 0.1667, 0.6667, 0.2353], ["N", 0.3333, 1.0, 0.2353], ["N", 0.1667, 0.1667, 0.2353], ["N", 0.3333, 0.5, 0.2353], ["N", 0.5, 0.8333, 0.2353], ["N", 0.5, 0.3333, 0.2353], ["N", 0.6667, 0.6667, 0.2353], ["N", 0.8333, 1.0, 0.2353], ["N", 0.6667, 0.1667, 0.2353], ["N", 0.8333, 0.5, 0.2353], ["N", 0.0, 0.8333, 0.2353], ["N", 1.0, 0.3333, 0.2353], ["H", 0.3333, 1.0, 0.257], ["H", 0.1667, 0.1667, 0.257], ["H", 0.3333, 0.5, 0.257], ["H", 0.5, 0.8333, 0.257], ["H", 0.6667, 0.6667, 0.257], ["H", 0.6667, 0.1667, 0.257], ["H", 0.8333, 0.5, 0.257], ["H", 0.0, 0.8333, 0.257], ["H", 1.0, 0.3333, 0.257], ["O", 0.6777, 0.5628, 0.8563], ["La", 0.7354, 0.3293, 0.7546], ["Sc", 0.2175, 0.1263, 0.8118], ["O", 0.3359, 0.1626, 0.9603], ["Sc", 0.7682, 0.639, 0.7839], ["O", 0.5452, 0.4908, 0.6367], ["La", 0.8312, 0.8677, 0.9268], ["O", 0.6206, 0.6363, 0.69], ["O", 0.0007, 0.9862, 0.6367], ["O", 0.8838, 0.6371, 0.7004], ["O", 0.1698, 0.3283, 0.9576], ["O", 0.7444, 0.9911, 0.6962], ["O", 0.4951, 0.7647, 0.8371], ["La", 0.042, 0.8148, 0.665], ["Sc", 0.2984, 0.7359, 0.8394], ["O", 0.1065, 0.7179, 0.8516], ["O", 0.2224, 0.8387, 0.6372], ["O", 0.8347, 0.4012, 0.9084], ["La", 0.0675, 0.1999, 0.8649], ["O", 0.531, 0.0877, 0.7566], ["O", 0.1186, 0.4034, 0.9035], ["Sc", 0.7179, 0.5413, 0.6702], ["O", 0.0946, 0.2123, 0.8106], ["La", 0.911, 0.252, 0.9283], ["O", 0.8527, 0.9805, 0.8489], ["O", 0.1724, 0.3485, 0.6362], ["O", 0.323, 0.171, 0.6366], ["O", 0.6828, 0.0864, 0.9171], ["O", 0.6788, 0.9303, 0.7598], ["Sc", 0.3482, 0.1422, 0.8686], ["O", 0.2008, 0.9101, 0.7327], ["O", 0.8122, 0.6964, 0.9615], ["La", 0.5878, 0.2286, 0.9242], ["O", 0.476, 0.7738, 0.7178], ["O", 0.4298, 0.4926, 0.8066], ["O", 0.3281, 0.4746, 0.7539], ["O", 0.2019, 0.5169, 0.84], ["Sc", 0.1917, 0.8406, 0.8874], ["O", 0.8366, 0.1172, 0.6371], ["La", 0.9057, 0.7954, 0.8484], ["O", 0.3641, 0.9363, 0.8554], ["O", 0.1678, 0.7015, 0.6917], ["La", 0.1595, 0.1894, 0.6684], ["O", 0.2868, 0.7566, 0.7978], ["O", 0.9675, 0.7812, 0.8978], ["O", 0.3201, 0.1646, 0.6943], ["O", 0.3691, 0.6836, 0.9584], ["O", 0.9413, 0.7548, 0.7582], ["O", 0.9538, 0.9399, 0.6893], ["La", 0.5168, 0.7223, 0.7867], ["O", 0.0178, 0.2791, 0.6934], ["Sc", 0.8192, 0.9515, 0.6583], ["Sc", 0.4564, 0.1734, 0.6646], ["Sc", 0.2018, 0.5491, 0.9347], ["O", 0.3227, 0.3104, 0.8734], ["Sc", 0.3014, 0.9642, 0.9446], ["O", 0.895, 0.6133, 0.8128], ["Sc", 0.1038, 0.9756, 0.7575], ["O", 0.4174, 0.1982, 0.8252], ["O", 0.6436, 0.8059, 0.6393], ["O", 0.3706, 0.8903, 0.9141], ["O", 0.0208, 0.0172, 0.9615], ["O", 0.1397, 0.806, 0.9627], ["La", 0.7873, 0.8155, 0.7239], ["O", 0.1334, 0.6508, 0.9082], ["O", 0.6432, 0.421, 0.7896], ["O", 0.4923, 0.0158, 0.9622], ["Sc", 0.4881, 0.6063, 0.656], ["La", 0.7746, 0.2275, 0.6694], ["O", 0.2524, 0.0484, 0.9091], ["Sc", 0.5962, 0.9872, 0.7269], ["La", 0.0097, 0.484, 0.8706], ["La", 0.6671, 0.3714, 0.8382], ["O", 0.963, 0.0338, 0.7492], ["O", 0.663, 0.1009, 0.8172], ["La", 0.6609, 0.0041, 0.8663], ["O", 0.0517, 0.5803, 0.7608], ["O", 0.5256, 0.0544, 0.6402], ["La", 0.1338, 0.4946, 0.667], ["O", 0.3455, 0.6556, 0.6385], ["O", 0.5566, 0.234, 0.8766], ["Sc", 0.4482, 0.5811, 0.7197], ["O", 0.7612, 0.2059, 0.7203], ["O", 0.9341, 0.2668, 0.767], ["O", 0.6102, 0.6146, 0.7544], ["O", 0.4851, 0.0496, 0.6979], ["Sc", 0.0769, 0.7174, 0.7926], ["O", 0.6846, 0.8891, 0.9615], ["O", 0.877, 0.239, 0.8667], ["Sc", 0.1683, 0.1587, 0.9369], ["La", 0.9259, 0.6053, 0.9353], ["Sc", 0.0598, 0.6978, 0.727], ["La", 0.3949, 0.8463, 0.6701], ["Sc", 0.9226, 0.1738, 0.7281], ["O", 0.9403, 0.4362, 0.6386], ["La", 0.1558, 0.4302, 0.7869], ["O", 0.0339, 0.4882, 0.9604], ["O", 0.6202, 0.8204, 0.9026], ["O", 0.751, 0.7852, 0.8033], ["Sc", 0.5323, 0.8799, 0.9337], ["Sc", 0.3958, 0.1226, 0.7296], ["O", 0.6447, 0.339, 0.67], ["La", 0.4412, 0.0205, 0.8023], ["O", 0.1333, 0.9251, 0.7977], ["O", 0.1463, 0.0359, 0.8511], ["O", 0.3358, 0.4942, 0.6857], ["O", 0.7191, 0.3604, 0.9615], ["La", 0.4538, 0.5382, 0.8551], ["O", 0.5375, 0.327, 0.7371], ["O", 0.2935, 0.1653, 0.768], ["La", 0.8424, 0.0517, 0.7974], ["O", 0.8458, 0.6629, 0.6391], ["O", 0.9964, 0.106, 0.9114], ["Sc", 0.4599, 0.3922, 0.7693]]}, "structure_after_r2scan": {"lattice_angstrom": [[9.567, 5.524, 0.0], [-9.567, 5.524, 0.0], [0.0, 0.0, 46.877]], "sites_fractional": [["Ga", 0.9869, 0.4868, 0.6004], ["Ga", 0.1706, 0.8309, 0.599], ["Ga", 0.9985, 0.9974, 0.5981], ["Ga", 0.1657, 0.3345, 0.5976], ["Ga", 0.33, 0.6639, 0.5987], ["Ga", 0.3246, 0.1618, 0.598], ["Ga", 0.5036, 0.4961, 0.598], ["Ga", 0.6594, 0.8285, 0.599], ["Ga", 0.4993, 0.0073, 0.6009], ["Ga", 0.6663, 0.3325, 0.5923], ["Ga", 0.8323, 0.6684, 0.6002], ["Ga", 0.836, 0.1605, 0.5988], ["N", 0.1587, 0.6563, 0.586], ["N", 0.3332, 0.9999, 0.5845], ["N", 0.1621, 0.1658, 0.5839], ["N", 0.338, 0.5008, 0.5848], ["N", 0.4959, 0.837, 0.586], ["N", 0.4968, 0.3274, 0.5843], ["N", 0.667, 0.6663, 0.5847], ["N", 0.8284, 0.992, 0.5844], ["N", 0.6698, 0.1665, 0.5853], ["N", 0.8305, 0.5018, 0.5847], ["N", 0.002, 0.8305, 0.5855], ["N", 0.9955, 0.3287, 0.5842], ["Ga", 0.1654, 0.665, 0.5441], ["Ga", 0.3335, 0.9998, 0.5434], ["Ga", 0.1656, 0.1665, 0.543], ["Ga", 0.3339, 0.5003, 0.5434], ["Ga", 0.4995, 0.8342, 0.544], ["Ga", 0.4981, 0.3326, 0.5424], ["Ga", 0.6675, 0.6674, 0.5435], ["Ga", 0.8327, 0.9986, 0.5433], ["Ga", 0.667, 0.1647, 0.543], ["Ga", 0.8351, 0.5024, 0.5429], ["Ga", 0.0005, 0.8331, 0.5439], ["Ga", 0.9993, 0.3329, 0.5433], ["N", 0.0, 0.5, 0.5295], ["N", 0.1667, 0.8333, 0.5295], ["N", 0.0, 0.0, 0.5295], ["N", 0.1667, 0.3333, 0.5295], ["N", 0.3333, 0.6667, 0.5295], ["N", 0.3333, 0.1667, 0.5295], ["N", 0.5, 0.5, 0.5295], ["N", 0.6667, 0.8333, 0.5295], ["N", 0.5, 0.0, 0.5295], ["N", 0.6667, 0.3333, 0.5295], ["N", 0.8333, 0.6667, 0.5295], ["N", 0.8333, 0.1667, 0.5295], ["Ga", 0.0, 0.5, 0.4877], ["Ga", 0.1667, 0.8333, 0.4877], ["Ga", 0.0, 0.0, 0.4877], ["Ga", 0.1667, 0.3333, 0.4877], ["Ga", 0.3333, 0.6667, 0.4877], ["Ga", 0.3333, 0.1667, 0.4877], ["Ga", 0.5, 0.5, 0.4877], ["Ga", 0.6667, 0.8333, 0.4877], ["Ga", 0.5, 0.0, 0.4877], ["Ga", 0.6667, 0.3333, 0.4877], ["Ga", 0.8333, 0.6667, 0.4877], ["Ga", 0.8333, 0.1667, 0.4877], ["N", 0.1667, 0.6667, 0.4741], ["N", 0.3333, 1.0, 0.4741], ["N", 0.1667, 0.1667, 0.4741], ["N", 0.3333, 0.5, 0.4741], ["N", 0.5, 0.8333, 0.4741], ["N", 0.5, 0.3333, 0.4741], ["N", 0.6667, 0.6667, 0.4741], ["N", 0.8333, 1.0, 0.4741], ["N", 0.6667, 0.1667, 0.4741], ["N", 0.8333, 0.5, 0.4741], ["N", 0.0, 0.8333, 0.4741], ["N", 1.0, 0.3333, 0.4741], ["Ga", 0.1667, 0.6667, 0.4323], ["Ga", 0.3333, 1.0, 0.4323], ["Ga", 0.1667, 0.1667, 0.4323], ["Ga", 0.3333, 0.5, 0.4323], ["Ga", 0.5, 0.8333, 0.4323], ["Ga", 0.5, 0.3333, 0.4323], ["Ga", 0.6667, 0.6667, 0.4323], ["Ga", 0.8333, 1.0, 0.4323], ["Ga", 0.6667, 0.1667, 0.4323], ["Ga", 0.8333, 0.5, 0.4323], ["Ga", 0.0, 0.8333, 0.4323], ["Ga", 1.0, 0.3333, 0.4323], ["N", 0.0, 0.5, 0.4187], ["N", 0.1667, 0.8333, 0.4187], ["N", 0.0, 0.0, 0.4187], ["N", 0.1667, 0.3333, 0.4187], ["N", 0.3333, 0.6667, 0.4187], ["N", 0.3333, 0.1667, 0.4187], ["N", 0.5, 0.5, 0.4187], ["N", 0.6667, 0.8333, 0.4187], ["N", 0.5, 0.0, 0.4187], ["N", 0.6667, 0.3333, 0.4187], ["N", 0.8333, 0.6667, 0.4187], ["N", 0.8333, 0.1667, 0.4187], ["Ga", 0.0, 0.5, 0.3769], ["Ga", 0.1667, 0.8333, 0.3769], ["Ga", 0.0, 0.0, 0.3769], ["Ga", 0.1667, 0.3333, 0.3769], ["Ga", 0.3333, 0.6667, 0.3769], ["Ga", 0.3333, 0.1667, 0.3769], ["Ga", 0.5, 0.5, 0.3769], ["Ga", 0.6667, 0.8333, 0.3769], ["Ga", 0.5, 0.0, 0.3769], ["Ga", 0.6667, 0.3333, 0.3769], ["Ga", 0.8333, 0.6667, 0.3769], ["Ga", 0.8333, 0.1667, 0.3769], ["N", 0.1667, 0.6667, 0.3633], ["N", 0.3333, 1.0, 0.3633], ["N", 0.1667, 0.1667, 0.3633], ["N", 0.3333, 0.5, 0.3633], ["N", 0.5, 0.8333, 0.3633], ["N", 0.5, 0.3333, 0.3633], ["N", 0.6667, 0.6667, 0.3633], ["N", 0.8333, 1.0, 0.3633], ["N", 0.6667, 0.1667, 0.3633], ["N", 0.8333, 0.5, 0.3633], ["N", 0.0, 0.8333, 0.3633], ["N", 1.0, 0.3333, 0.3633], ["H", 0.3333, 1.0, 0.3415], ["H", 0.1667, 0.1667, 0.3415], ["H", 0.3333, 0.5, 0.3415], ["H", 0.5, 0.8333, 0.3415], ["H", 0.6667, 0.6667, 0.3415], ["H", 0.6667, 0.1667, 0.3415], ["H", 0.8333, 0.5, 0.3415], ["H", 0.0, 0.8333, 0.3415], ["H", 1.0, 0.3333, 0.3415], ["Ga", 0.008, 0.5056, 0.9979], ["Ga", 0.1634, 0.8277, 0.0001], ["Ga", 0.0097, 0.0024, 0.9993], ["Ga", 0.1661, 0.3298, 0.9972], ["Ga", 0.341, 0.673, 0.9977], ["Ga", 0.3358, 0.1669, 0.9976], ["Ga", 0.5005, 0.502, 0.0065], ["Ga", 0.6689, 0.8412, 0.9999], ["Ga", 0.4983, 0.0025, 0.9997], ["Ga", 0.6793, 0.3445, 0.9991], ["Ga", 0.8309, 0.6755, 0.9999], ["Ga", 0.8335, 0.1644, 0.0076], ["N", 0.1729, 0.6661, 0.0137], ["N", 0.3307, 0.0002, 0.0134], ["N", 0.1735, 0.1708, 0.0135], ["N", 0.3311, 0.4994, 0.0125], ["N", 0.5024, 0.839, 0.0141], ["N", 0.5051, 0.3352, 0.0126], ["N", 0.6635, 0.6718, 0.0147], ["N", 0.8419, 0.0019, 0.0147], ["N", 0.668, 0.1704, 0.0135], ["N", 0.8433, 0.5117, 0.0133], ["N", 0.0012, 0.8345, 0.0143], ["N", 0.0016, 0.3351, 0.0128], ["Ga", 0.1677, 0.6669, 0.0548], ["Ga", 0.3321, 0.9997, 0.0548], ["Ga", 0.1678, 0.1671, 0.0547], ["Ga", 0.3309, 0.5002, 0.0551], ["Ga", 0.4995, 0.8337, 0.0551], ["Ga", 0.4999, 0.3313, 0.0553], ["Ga", 0.6679, 0.6687, 0.0563], ["Ga", 0.8349, 0.9984, 0.0562], ["Ga", 0.6646, 0.1666, 0.0558], ["Ga", 0.8359, 0.5025, 0.0547], ["Ga", 0.0007, 0.8336, 0.0553], ["Ga", 0.0024, 0.336, 0.0554], ["N", 0.0, 0.5, 0.0691], ["N", 0.1667, 0.8333, 0.0691], ["N", 0.0, 0.0, 0.0691], ["N", 0.1667, 0.3333, 0.0691], ["N", 0.3333, 0.6667, 0.0691], ["N", 0.3333, 0.1667, 0.0691], ["N", 0.5, 0.5, 0.0691], ["N", 0.6667, 0.8333, 0.0691], ["N", 0.5, 0.0, 0.0691], ["N", 0.6667, 0.3333, 0.0691], ["N", 0.8333, 0.6667, 0.0691], ["N", 0.8333, 0.1667, 0.0691], ["Ga", 0.0, 0.5, 0.1108], ["Ga", 0.1667, 0.8333, 0.1108], ["Ga", 0.0, 0.0, 0.1108], ["Ga", 0.1667, 0.3333, 0.1108], ["Ga", 0.3333, 0.6667, 0.1108], ["Ga", 0.3333, 0.1667, 0.1108], ["Ga", 0.5, 0.5, 0.1108], ["Ga", 0.6667, 0.8333, 0.1108], ["Ga", 0.5, 0.0, 0.1108], ["Ga", 0.6667, 0.3333, 0.1108], ["Ga", 0.8333, 0.6667, 0.1108], ["Ga", 0.8333, 0.1667, 0.1108], ["N", 0.1667, 0.6667, 0.1245], ["N", 0.3333, 1.0, 0.1245], ["N", 0.1667, 0.1667, 0.1245], ["N", 0.3333, 0.5, 0.1245], ["N", 0.5, 0.8333, 0.1245], ["N", 0.5, 0.3333, 0.1245], ["N", 0.6667, 0.6667, 0.1245], ["N", 0.8333, 1.0, 0.1245], ["N", 0.6667, 0.1667, 0.1245], ["N", 0.8333, 0.5, 0.1245], ["N", 0.0, 0.8333, 0.1245], ["N", 1.0, 0.3333, 0.1245], ["Ga", 0.1667, 0.6667, 0.1662], ["Ga", 0.3333, 1.0, 0.1662], ["Ga", 0.1667, 0.1667, 0.1662], ["Ga", 0.3333, 0.5, 0.1662], ["Ga", 0.5, 0.8333, 0.1662], ["Ga", 0.5, 0.3333, 0.1662], ["Ga", 0.6667, 0.6667, 0.1662], ["Ga", 0.8333, 1.0, 0.1662], ["Ga", 0.6667, 0.1667, 0.1662], ["Ga", 0.8333, 0.5, 0.1662], ["Ga", 0.0, 0.8333, 0.1662], ["Ga", 1.0, 0.3333, 0.1662], ["N", 0.0, 0.5, 0.1799], ["N", 0.1667, 0.8333, 0.1799], ["N", 0.0, 0.0, 0.1799], ["N", 0.1667, 0.3333, 0.1799], ["N", 0.3333, 0.6667, 0.1799], ["N", 0.3333, 0.1667, 0.1799], ["N", 0.5, 0.5, 0.1799], ["N", 0.6667, 0.8333, 0.1799], ["N", 0.5, 0.0, 0.1799], ["N", 0.6667, 0.3333, 0.1799], ["N", 0.8333, 0.6667, 0.1799], ["N", 0.8333, 0.1667, 0.1799], ["Ga", 0.0, 0.5, 0.2216], ["Ga", 0.1667, 0.8333, 0.2216], ["Ga", 0.0, 0.0, 0.2216], ["Ga", 0.1667, 0.3333, 0.2216], ["Ga", 0.3333, 0.6667, 0.2216], ["Ga", 0.3333, 0.1667, 0.2216], ["Ga", 0.5, 0.5, 0.2216], ["Ga", 0.6667, 0.8333, 0.2216], ["Ga", 0.5, 0.0, 0.2216], ["Ga", 0.6667, 0.3333, 0.2216], ["Ga", 0.8333, 0.6667, 0.2216], ["Ga", 0.8333, 0.1667, 0.2216], ["N", 0.1667, 0.6667, 0.2353], ["N", 0.3333, 1.0, 0.2353], ["N", 0.1667, 0.1667, 0.2353], ["N", 0.3333, 0.5, 0.2353], ["N", 0.5, 0.8333, 0.2353], ["N", 0.5, 0.3333, 0.2353], ["N", 0.6667, 0.6667, 0.2353], ["N", 0.8333, 1.0, 0.2353], ["N", 0.6667, 0.1667, 0.2353], ["N", 0.8333, 0.5, 0.2353], ["N", 0.0, 0.8333, 0.2353], ["N", 1.0, 0.3333, 0.2353], ["H", 0.3333, 1.0, 0.257], ["H", 0.1667, 0.1667, 0.257], ["H", 0.3333, 0.5, 0.257], ["H", 0.5, 0.8333, 0.257], ["H", 0.6667, 0.6667, 0.257], ["H", 0.6667, 0.1667, 0.257], ["H", 0.8333, 0.5, 0.257], ["H", 0.0, 0.8333, 0.257], ["H", 1.0, 0.3333, 0.257], ["O", 0.6187, 0.5478, 0.8562], ["La", 0.7029, 0.2998, 0.761], ["Sc", 0.1962, 0.1235, 0.8112], ["O", 0.3388, 0.163, 0.9581], ["Sc", 0.7461, 0.6368, 0.782], ["O", 0.5331, 0.4942, 0.6367], ["La", 0.8333, 0.884, 0.928], ["O", 0.6035, 0.6377, 0.6899], ["O", 0.9882, 0.9892, 0.637], ["O", 0.8649, 0.6486, 0.7009], ["O", 0.1465, 0.3022, 0.959], ["O", 0.7301, 0.9958, 0.6967], ["O", 0.4799, 0.7602, 0.8391], ["La", 0.0307, 0.8222, 0.6677], ["Sc", 0.2914, 0.7463, 0.8417], ["O", 0.0864, 0.7179, 0.8448], ["O", 0.2016, 0.835, 0.6375], ["O", 0.8171, 0.4153, 0.9071], ["La", 0.0404, 0.1816, 0.8638], ["O", 0.4897, 0.0694, 0.7548], ["O", 0.1317, 0.4636, 0.9049], ["Sc", 0.7061, 0.5465, 0.6704], ["O", 0.07, 0.2045, 0.8112], ["La", 0.9323, 0.2854, 0.9282], ["O", 0.8163, 0.9909, 0.8463], ["O", 0.1606, 0.3529, 0.6356], ["O", 0.3071, 0.1677, 0.6362], ["O", 0.6796, 0.1021, 0.9193], ["O", 0.6419, 0.9285, 0.7613], ["Sc", 0.3374, 0.1341, 0.868], ["O", 0.1682, 0.9133, 0.7292], ["O", 0.8003, 0.7002, 0.9627], ["La", 0.5861, 0.2429, 0.9248], ["O", 0.4546, 0.7754, 0.7139], ["O", 0.3832, 0.4766, 0.8056], ["O", 0.302, 0.4756, 0.752], ["O", 0.1806, 0.5193, 0.8396], ["Sc", 0.1184, 0.8512, 0.878], ["O", 0.8224, 0.1191, 0.6372], ["La", 0.8045, 0.7698, 0.8482], ["O", 0.3463, 0.9427, 0.855], ["O", 0.1423, 0.697, 0.6933], ["La", 0.1471, 0.1972, 0.6684], ["O", 0.2831, 0.7662, 0.8], ["O", 0.9181, 0.7851, 0.8932], ["O", 0.3107, 0.1778, 0.6931], ["O", 0.3727, 0.6871, 0.9595], ["O", 0.9167, 0.758, 0.7573], ["O", 0.942, 0.9529, 0.6902], ["La", 0.4904, 0.7181, 0.7876], ["O", 0.9953, 0.2821, 0.6928], ["Sc", 0.8073, 0.9557, 0.6588], ["Sc", 0.445, 0.1793, 0.664], ["Sc", 0.2121, 0.6352, 0.9308], ["O", 0.291, 0.2886, 0.8765], ["Sc", 0.2942, 0.9516, 0.9399], ["O", 0.8543, 0.617, 0.8152], ["Sc", 0.0793, 0.9735, 0.7571], ["O", 0.3934, 0.2, 0.8257], ["O", 0.6372, 0.8068, 0.6386], ["O", 0.3585, 0.8408, 0.9169], ["O", 0.0316, 0.0036, 0.9609], ["O", 0.1466, 0.7961, 0.9613], ["La", 0.7686, 0.8128, 0.7234], ["O", 0.0956, 0.6877, 0.9035], ["O", 0.6147, 0.4256, 0.7892], ["O", 0.4829, 0.0156, 0.9612], ["Sc", 0.4759, 0.6098, 0.656], ["La", 0.7577, 0.2269, 0.6705], ["O", 0.2353, 0.0282, 0.9069], ["Sc", 0.5715, 0.9838, 0.7264], ["La", 0.9943, 0.4943, 0.8693], ["La", 0.6418, 0.3702, 0.8362], ["O", 0.9342, 0.0296, 0.7504], ["O", 0.6577, 0.1684, 0.8092], ["La", 0.6437, 0.0236, 0.8701], ["O", 0.0374, 0.5911, 0.7659], ["O", 0.5123, 0.0557, 0.6394], ["La", 0.1197, 0.499, 0.6676], ["O", 0.3359, 0.6608, 0.6382], ["O", 0.5447, 0.2166, 0.8763], ["Sc", 0.4274, 0.5835, 0.719], ["O", 0.7368, 0.2017, 0.7217], ["O", 0.9173, 0.2663, 0.7662], ["O", 0.5829, 0.6131, 0.7535], ["O", 0.4667, 0.0537, 0.6966], ["Sc", 0.057, 0.719, 0.7999], ["O", 0.6883, 0.9009, 0.9636], ["O", 0.8746, 0.2478, 0.8714], ["Sc", 0.1681, 0.1592, 0.9364], ["La", 0.9038, 0.607, 0.9351], ["Sc", 0.0374, 0.6977, 0.7298], ["La", 0.3737, 0.8481, 0.67], ["Sc", 0.8994, 0.1696, 0.727], ["O", 0.9308, 0.4359, 0.6378], ["La", 0.1364, 0.4322, 0.7863], ["O", 0.0329, 0.5063, 0.9587], ["O", 0.6359, 0.8503, 0.9027], ["O", 0.7241, 0.7837, 0.8014], ["Sc", 0.5402, 0.8896, 0.936], ["Sc", 0.3715, 0.1231, 0.7286], ["O", 0.6362, 0.3446, 0.667], ["La", 0.4148, 0.0189, 0.8008], ["O", 0.1298, 0.9266, 0.7961], ["O", 0.1247, 0.0181, 0.8512], ["O", 0.3194, 0.4905, 0.6847], ["O", 0.7193, 0.3741, 0.9618], ["La", 0.3925, 0.5091, 0.8548], ["O", 0.5154, 0.3201, 0.738], ["O", 0.2668, 0.1653, 0.7676], ["La", 0.8207, 0.0566, 0.7956], ["O", 0.8381, 0.6679, 0.6395], ["O", 0.9967, 0.1195, 0.9127], ["Sc", 0.4343, 0.3904, 0.7679]]}, "definitions": "The barrier for holes is the channel's valence edge less the insulator's, and that for electrons is the insulator's conduction edge less the channel's. By our own rule, the glass's valence edge passes over one filled level for every 20 anions, which in oxides usually puts it 0.2 to 0.7 eV under the highest, and with nitrogen can put it further. Its conduction edge passes over up to as many empty levels that are spread over fewer than ten atoms.", "run_times": ["r²SCAN and HSE06 on the channel's crystal (4 atoms): 11 s on 16 vCPUs (Intel Xeon).", "melt, quench and vibrations of the glass with PET-MAD, 6 runs (100 atoms): 2,043 to 2,118 s each on 4 vCPUs (AMD EPYC).", "r²SCAN relaxation of the glass in the DFT code, 6 runs (100 atoms): 109 to 695 s each on 16 vCPUs (AMD EPYC, Intel Xeon).", "levels of the glass in the DFT code, once with HSE06 and twice with dielectric-dependent PBE0, 6 runs (100 atoms): 292 to 590 s each on 16 vCPUs (AMD EPYC, Intel Xeon).", "melt and quench of the insulator on the channel with PET-MAD, 10 runs (282 atoms): 1,268 to 2,805 s each on 16 vCPUs (AMD EPYC).", "r²SCAN relaxation of the stack in the DFT code, 10 runs (372 atoms): 498 to 1,665 s each on 16 vCPUs (Intel Xeon)."]}